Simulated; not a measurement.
{"formula": "Gd2TiO5", "space_group": "Pnma", "property": "surface energy and band edges", "of": {"face": "(1 0 1)", "termination": "O, with Ti at 0.51 Å beneath it as cut"}, "method": {"name": "r²SCAN on a slab, with HSE06 for the band edges that are marked so", "program": "dft", "known_error": "Magnets with a gap are untested, and on ten faces of other crystals ionisation energies were on average 0.8 eV too low in r²SCAN and 0.4 eV off in HSE06, and up to 1.7 and 1.1 too low."}, "notes": ["The slab was started in the crystal's magnetic order, and no other was tried at the face.", "The band edges are the crystal's own, and leave out the face's states in the gap.", "The moments are sizes, for each element's outermost atoms, however deep those lie. Each is within a sphere whose radius is about 0.4 of its atom's shortest bond, so a change in that bond at the face changes the value by that alone.", "The cut isn't flat, but goes round some atoms.", "The cut breaks 6.9 Gd–O (2.36 to 2.37 Å) and 3.5 Ti–O (1.77 Å) bonds per nm², for the two new faces together.", "The slab's atoms weren't shaken in DFT, so any distortion that orders the orbitals at the face may have been missed. In our tests with a U on six faces whose ions have a choice of orbitals, shaking lowered two surface energies, by 12 and 23%.", "The slab is bare and stoichiometric. A learned potential (PET-OMat, with Tb for Gd) chose its cut and starting positions, from which r²SCAN relaxed it, with its middle held. A reconstruction may have been missed.", "The remaining notes are on the crystal's structure and ground state.", "In a wide-gap oxide of Ti, V, Nb, Ta, Mo or W, the gap in r²SCAN is typically 0 to 15% below the measured edge of absorption, by our tests.", "r²SCAN can choose the wrong magnetic order, or give one to a crystal that really has none."], "caution": "Some of these results are doubtful; see the notes after them.", "structure": {"cell": {"a": 10.485, "b": 3.744, "c": 11.337}, "sites": [["Gd", "4c", 0.1118, 0.25, 0.2222], ["Gd", "4c", 0.1368, 0.25, 0.5562], ["Ti", "4c", 0.1769, 0.25, 0.8792], ["O", "4c", 0.0121, 0.25, 0.8448], ["O", "4c", 0.224, 0.25, 0.0405], ["O", "4c", 0.26, 0.25, 0.73], ["O", "4c", 0.2653, 0.25, 0.3819], ["O", "4c", 0.4932, 0.25, 0.1046]], "relaxed_in": "r²SCAN", "starting_structure": "a calculated one from the Materials Project", "slab": {"atoms": 96, "thickness_A": 23.1, "surface_cell": {"a": 3.74, "b": 15.44, "gamma": 90.0}}}, "values": {"surface_energy_J_per_m2": 1.09, "ionisation_energy_eV": 6.38, "electron_affinity_eV": 2.61, "ionisation_energy_hse06_eV": 7.12, "electron_affinity_hse06_eV": 1.98, "gap_at_face_eV": 2.65, "filled_surface_states_above_valence_top_eV": 0.97, "empty_surface_states_below_conduction_bottom_eV": 0.14, "tensile_surface_stress_averaged_over_directions_N_per_m": 2.4, "outer_atoms_move_out_from_slab_middle_A": {"O": -0.42}, "moment_within_spheres_of_topmost_atoms_μB": {"Gd": 6.8}, "their_moment_within_spheres_in_the_crystal_μB": {"Gd": 6.86}}, "ground_state": {"method": "r²SCAN", "program": "dft", "energy_above_hull_meV_per_atom": 0, "magnetic_order": "antiferromagnetic", "kind_of_order_is_decided_in_this_method": false}, "notes_on_the_results": {"notes": ["Relaxing moves O atoms by up to 1.3 Å, so the values are of a face that has rearranged, and may no longer end as it was cut.", "The remaining notes are on the crystal's structure and ground state.", "Learned potentials relaxed some other structures of this formula and put them higher, and DFT didn't calculate them, so one may still be lower.", "The magnetic order is undecided, since the lowest states are too close to rank with confidence.", "The gap depends on the order: in r²SCAN and on the same k-points, another state, with a net moment of 3.5 μB per formula unit, has a gap that is 0.05 eV narrower."]}, "run_times": {"this_property": ["The learned potential PET-OMat, first guess at the structure, which DFT may not use (32 atoms): 9 s on 4 vCPUs (Intel Xeon).", "The learned potential PET-OMat, screening and relaxations of candidate slabs, 4 runs: from 2.0 min (at most 96 atoms, 1 face) to 10 min (at most 200 atoms, 7 faces) on 16 vCPUs, summing to 22 min.", "r²SCAN relaxation in a fixed cell, 7 runs (spin-polarised, cell with vacuum): from 3.0 min (32 atoms, 10 k-points, 5 steps) to 84 min (128 atoms, 4 k-points, 6 steps) on 16 vCPUs, summing to 3.5 h.", "r²SCAN relaxation in a fixed cell (192 atoms, 4 k-points, spin-polarised, cell with vacuum, 7 steps): 98 min on 32 vCPUs (AMD EPYC).", "r²SCAN single point, 14 runs (spin-polarised): from 35 s (32 atoms, 8 k-points, cell with vacuum) to 42 min (128 atoms, 4 k-points, cell with vacuum) on 16 vCPUs, summing to 86 min.", "r²SCAN single point (192 atoms, 4 k-points, spin-polarised, cell with vacuum): 20 min on 32 vCPUs (AMD EPYC).", "r²SCAN single point with band energies (192 atoms, 4 k-points, bands at 12 k-points, spin-polarised, cell with vacuum): 59 min on 32 vCPUs (AMD EPYC).", "r²SCAN single point with band energies (32 atoms, 12 k-points, bands at 1 k-point, spin-polarised): 2.3 min on 4 vCPUs (Intel Xeon).", "r²SCAN single point with band energies, 4 runs (spin-polarised): from 1.9 min (32 atoms, 24 k-points, bands at 1 k-point) to 48 min (96 atoms, 12 k-points, bands at 21 k-points, cell with vacuum) on 16 vCPUs, summing to 78 min.", "HSE06 single point with band energies (32 atoms, 12 k-points, bands at 2 k-points, spin-polarised): 9.8 min on 16 vCPUs (AMD EPYC).", "HSE06 single point, 2 runs (spin-polarised, cell with vacuum): 76 min (64 atoms, 4 k-points) and 5.9 h (128 atoms, 2 k-points) on 32 vCPUs.", "HSE06 single point, 2 runs (32 atoms, 8 k-points, spin-polarised, cell with vacuum): 20 to 23 min each on 16 vCPUs (AMD EPYC).", "Together these used 444 vCPU-hours.", "These runs were for 4 cuts of its faces together."]}}